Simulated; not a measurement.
{"formula": "Fr3CeF6", "space_group": "C2/m", "property": "refractive index and optical absorption", "method": {"name": "r²SCAN+U by independent particles, moved to HSE06's gap, without excitons, local fields, phonons or spin–orbit coupling", "program": "dft", "known_error": "We have no test on magnets, and in our tests on 54 other crystals with direct gaps over 1.2 eV, it missed the refractive index measured below the gap by 3% on average."}, "notes": ["In a magnet one shift for all transitions is crude, and those within an ion's own shell, which colour many such crystals, are missing. r²SCAN+U misplaces the f levels of Ce, so the transitions from or to them are unreliable.", "Spin–orbit coupling, which is left out, splits a partly filled f shell, and may change the gap and this spectrum markedly.", "The onsets share the error of HSE06's gap. We have no test on such magnets, and in our tests on 44 magnetic insulators of 3d metals HSE06 missed the measured gap by 0.7 eV on average.", "The remaining notes are on the crystal's structure and ground state.", "Nearly all the compounds of Fr from which the hull is built are copies of like elements' compounds, so a missing competing phase is likelier than usual.", "In our tests on UO₂, CeO₂ and CeF₃, the gap in r²SCAN+U was about 1 to 3 eV too narrow (against the measured gaps in Chen and Kaltsoyannis, J. Phys. Chem. C 126, 11426, 2022; Lukens et al., Chemical Science, 2023; and Itoh et al., Journal of Luminescence, 2009).", "r²SCAN+U can choose the wrong magnetic order, or give one to a crystal that really has none."], "caution": "The crystal's structure or ground state is in some doubt; see the notes after the results.", "structure": {"cell": {"a": 12.238, "b": 7.103, "c": 7.34, "beta": 123.76}, "sites": [["Fr", "2a", 0, 0, 0], ["Fr", "4i", 0.2448, 0, 0.7302], ["Ce", "2d", 0, 0.5, 0.5], ["F", "4i", 0.2915, 0, 0.1838], ["F", "8j", 0.0662, 0.2735, 0.3559]], "relaxed_in": "r²SCAN+U (U = 1 eV on Ce)", "starting_structure": "a guess, made by putting other elements into another crystal's structure, with its cell estimated from like compounds, by learned potentials and a fit to DFT's volumes"}, "values": {"refractive_index_at_long_wavelengths": 1.52, "electronic_permittivity": 2.3, "refractive_index_at_589_nm": 1.53, "birefringence_at_long_wavelengths": 0.003, "birefringence_at_589_nm": 0.003, "abbe_number": 73, "onset_of_direct_absorption_at_1_per_μm_eV": 5.15, "onset_above_band_gap_eV": 2.12, "onset_of_direct_absorption_at_10_per_μm_eV": 8.72, "direct_absorption_at_589_nm_per_μm": 0, "efficiency_of_an_ideal_solar_cell_0.5_μm_thick_by_direct_absorption_percent": 0.0}, "ground_state": {"method": "r²SCAN+U", "program": "dft", "energy_above_hull_meV_per_atom": 0, "magnetic_order": "ferromagnetic", "kind_of_order_is_decided_in_this_method": false}, "notes_on_the_results": {"notes": ["Every transition is moved up by 1.44 eV, which makes the least direct gap 3.03 eV, as in HSE06. That is also its band gap, to within 0.02 eV.", "The transition across r²SCAN+U's least direct gap, at Γ, is forbidden or nearly so: its Kane energy 2|p|²/m is under 0.01 eV. No transition at that point up to 3.0 eV higher has a mean Kane energy of 1 eV.", "Direct absorption that is under 1 per μm, but can still matter in a thick piece, begins at the least direct gap of 3.03 eV.", "Some polarisation reaches 1 per μm at 5.08 eV, and at 5.41 eV all of them do, a spread of 0.33 eV. The first polarisation lies at 12° from c and the last at 3° from c, 15° apart. In between, the strongest absorption falls back to 1.7 per μm, at 5.29 eV.", "Up to 10 eV, the mean ε₂, smoothed by 0.1 eV, has a peak of 0.21 at 5.5 eV.", "Sunlight (AM1.5G) offers 1.7 mA/cm² above the band gap of 3.02 eV, of which a film 500 nm thick on a mirror, with no reflection at its front, absorbs 0.0. With only the radiative loss of a perfect absorber with that gap, a film's efficiency would be 0.0%.", "The remaining notes are on the crystal's structure and ground state.", "The magnetic order is undecided, since the lowest states are too close to rank with confidence. The spins lie 7.1 Å or more apart and hardly couple, so they would be paramagnetic at all but the lowest temperatures."]}, "run_times": {"this_property": ["HSE06 single point with band energies (10 atoms, 3×3×3 k-mesh, bands at 5 k-points, spin-polarised): 8.0 min on 16 vCPUs (Intel Xeon).", "r²SCAN+U single point with independent-particle optics, 2 runs (10 atoms, 144 k-points, spin-polarised): 51 s (1 k-point for the optics, 31 empty bands) and 14 min (61 empty bands, k·p interpolation between the k-points) on 16 vCPUs (Intel Xeon).", "Together these used 6.0 vCPU-hours."]}}